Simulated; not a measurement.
{"formula": "Cs5PuO6", "space_group": "C2/m", "property": "orbital make-up of the electronic states", "method": {"name": "r²SCAN+U (U = 1 eV on Pu), with Löwdin's projections of the states", "program": "dft", "known_error": "We haven't tested it with a U on an f shell, and without a U another choice of orbitals often changes a share by 10 to 60% of itself, and typically moves a centre by 0.1 eV, or by 0.3 for an early metal's d and 0.7 for a metal's p."}, "notes": ["The DFT code projects the states on free atoms' orbitals, made orthogonal by Löwdin's method, and our own script averages over energy, so counts and shares are approximate.", "A shell's centre is the mean energy of the middle 80% of its filled states, over all its element's atoms, and its marks are the means around their 10% and 90% points. Its count includes its share of the bonds, so a formally empty shell has one too.", "What a shell has below the lowest energy that is counted, as in the 2s bands of N, O and F, is left out, so its count can be short.", "Energies are from the valence-band top, and states are counted down to −12 eV, or −17 for Cs 5p. A shell may have gaps between its marks, so its centre is a mean and needn't be a level. Weight in a distant band can pull a mark far out, and the centre too.", "The U lowers the filled states of the shell that it acts on and raises the empty ones, so these figures depend on its size.", "In reality the 5f states of Pu are much changed by spin–orbit coupling and by correlation, which are left out, so their figures are only a rough guide.", "The shares of the highest filled and the lowest empty state are means over any states that are degenerate with them. Those within 0.3 eV can differ, since a flatter band nearby can outweigh that state.", "The rest of the states lies in shells that aren't named, such as most elements' outer s, or in no orbital, as between the atoms. Most metals' empty p shells aren't projected on, so their neighbours' counts and shares take in part of that weight.", "The empty d shell of Cs isn't projected on, so the other atoms' shares take in part of that weight.", "The d shell of Pu is wide enough to take in part of the neighbours' states, so its weight in the filled states can be too high.", "These states are calculated without spin–orbit coupling, which would split Cs 5p.", "The remaining notes are on the crystal's structure and ground state.", "With spin–orbit coupling a gap in r²SCAN+U is usually too narrow, so it needn't be nearer the real one than the gap without.", "r²SCAN+U can choose the wrong magnetic order, or give one to a crystal that really has none."], "caution": "The crystal's structure or ground state is in some doubt; see the notes after the results.", "values": {"filled_shells": {"Cs 5p": {"electrons_per_atom": 5.9, "centre_eV": -7.74, "lower_mark_eV": -8.6, "upper_mark_eV": -6.9}, "Pu 6d": {"electrons_per_atom": 1.7, "centre_eV": -2.52, "lower_mark_eV": -5.9, "upper_mark_eV": -2.1}, "Pu 5f": {"electrons_per_atom": 4.7, "centre_eV": -1.45, "lower_mark_eV": -2.1, "upper_mark_eV": -0.6}, "O 2p": {"electrons_per_atom": 4.8, "centre_eV": -1.39, "lower_mark_eV": -2.7, "upper_mark_eV": -0.2}}, "shares_within_0.3_eV_of_the_valence_band_top_percent": {"O 2p": 88, "Pu 5f": 4, "the rest": 8}, "shares_within_0.3_eV_of_the_conduction_band_bottom_percent": {"Pu 5f": 76, "O 2p": 19, "the rest": 5}, "shares_of_the_highest_filled_state_percent": {"O 2p": 85, "Pu 5f": 4, "the rest": 11}, "shares_of_the_lowest_empty_state_percent": {"Pu 5f": 76, "O 2p": 18, "the rest": 6}, "other_spins_edge_below_the_valence_band_top_eV": 0.02, "other_spins_edge_above_the_conduction_band_bottom_eV": 0.24, "top_and_bottom_have_opposite_spins": true}, "structure": {"cell": {"a": 7.113, "b": 12.29, "c": 6.87, "beta": 109.9}, "sites": [["Cs", "2a", 0, 0, 0], ["Cs", "4g", 0, 0.3349, 0], ["Cs", "4h", 0, 0.1667, 0.5], ["Pu", "2d", 0, 0.5, 0.5], ["O", "4i", 0.3308, 0, 0.6868], ["O", "8j", 0.1763, 0.3846, 0.681]], "relaxed_in": "r²SCAN+U (U = 1 eV on Pu)", "starting_structure": "a calculated one from the Alexandria database"}, "ground_state": {"method": "r²SCAN+U", "program": "dft", "energy_above_hull_meV_per_atom": 0, "magnetic_order": "ferromagnetic", "kind_of_order_is_decided_in_this_method": false}, "notes_on_the_results": {"notes": ["The highest energy at which Cs 5p holds most of the states is −6.93 eV, and the next band begins 3.95 eV above that.", "The remaining notes are on the crystal's structure and ground state.", "The ground state's moments on plutonium are the spins alone, without the orbital moments that spin–orbit coupling brings. The real moments on plutonium, and their order, may be quite different, or they may vanish.", "The magnetic order is undecided, since the lowest states are too close to rank with confidence.", "The electrons with a U may settle in several states, and this is the lowest that a search found in this cell."]}, "run_times": {"this_property": ["r²SCAN+U single point with density of states (12 atoms, 100 k-points, 900-point k-mesh for the density of states, spin-polarised): 1.9 min on 16 vCPUs (Intel Xeon)."]}}